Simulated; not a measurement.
{"formula": "KMn2O(HPO4)(PO4)", "space_group": "P2_1/m", "property": "magnetic ordering temperature, exchange couplings and magnons", "method": {"name": "r²SCAN+U (U = 1.7 eV on Mn) fit to collinear orders' energies, with a classical Monte Carlo", "program": "The DFT code and UppASD 6.0.2", "known_error": "On oxides and fluorides with a U it was mostly too low, and came within a quarter of the measured ordering temperature for 7 of 9 in our first test but only 1 of 11 in a second, where it gave 0.1 to 2 times the measured one, and it was far too high for a ferromagnetic iodide."}, "notes": ["The couplings are from the energies of collinear orders, with the relaxed crystal held. 23 runs were made, in cells of up to 60 atoms. The k-meshes have 32 to 60 points.", "The Curie–Weiss temperature is much rougher than an ordering temperature, and can have the wrong sign where couplings compete.", "A coupling's neighbours are the number of such pairs that an atom of its first site has, on average.", "With the same couplings, quantum spins S would have mean-field and Curie–Weiss temperatures (S + 1)/S times as large as these classical ones.", "With a U the couplings and magnons may still be too strong. Classical spins order too low, which can hide that in the temperature.", "An element's sites are numbered as they come in the structure.", "The remaining notes are on the crystal's structure and ground state.", "In our tests on oxides, the gap in r²SCAN with a U missed measured ones by 0.5 eV on average, and was about as often too wide as too narrow.", "r²SCAN+U can choose the wrong magnetic order, or give one to a crystal that really has none."], "structure": {"cell": {"a": 6.253, "b": 6.911, "c": 8.85, "beta": 107.56}, "sites": [["K", "2e", 0.4472, 0.25, 0.8287], ["Mn", "2a", 0, 0, 0], ["Mn", "2e", 0.9627, 0.25, 0.2871], ["H", "2e", 0.5799, 0.25, 0.4941], ["P", "2e", 0.3895, 0.25, 0.1904], ["P", "2e", 0.9324, 0.25, 0.6543], ["O", "2e", 0.0196, 0.25, 0.5114], ["O", "2e", 0.2877, 0.25, 0.3285], ["O", "2e", 0.6433, 0.25, 0.2629], ["O", "2e", 0.6672, 0.25, 0.6059], ["O", "2e", 0.9179, 0.25, 0.0624], ["O", "4f", 0.0165, 0.0709, 0.7566], ["O", "4f", 0.3153, 0.0685, 0.0852]], "relaxed_in": "r²SCAN+U (U = 1.7 eV on Mn)", "starting_structure": "a measured one from the Crystallography Open Database"}, "values": {"curie_temperature_K": 65, "mean_field_temperature_K": 159, "curie_weiss_temperature_K": 156, "model_keeps_the_order": true, "magnon_bandwidth_meV": 35, "spin_wave_stiffness_meV_Å2": 26, "exchange_stiffness_pJ_per_m": 0.45, "mean_spins_with_what_they_induce_μB": {"Mn1": 4.0, "Mn2": 4.0}, "chief_couplings": [{"pair": "Mn1–Mn2", "distance_Å": 3.14, "neighbours": 2, "J_meV": 15.5}, {"pair": "Mn1–Mn2", "distance_Å": 5.81, "neighbours": 2, "J_meV": 0.36}, {"pair": "Mn1–Mn2", "distance_Å": 6.04, "neighbours": 2, "J_meV": 0.7}, {"pair": "Mn1–Mn2", "distance_Å": 6.48, "neighbours": 2, "J_meV": 0.9}, {"pair": "Mn1–Mn1", "distance_Å": 3.46, "neighbours": 2, "J_meV": 6.1}, {"pair": "Mn1–Mn1", "distance_Å": 6.91, "neighbours": 2, "J_meV": 0.23}, {"pair": "Mn2–Mn2", "distance_Å": 5.03, "neighbours": 2, "J_meV": -0.35}, {"pair": "Mn2–Mn2", "distance_Å": 6.25, "neighbours": 2, "J_meV": 1.0}, {"pair": "Mn2–Mn2", "distance_Å": 6.91, "neighbours": 2, "J_meV": -1.8}, {"pair": "Mn2–Mn2", "distance_Å": 7.31, "neighbours": 2, "J_meV": 0.11}, {"pair": "Mn2–Mn2", "distance_Å": 7.48, "neighbours": 2, "J_meV": -0.09}]}, "ground_state": {"method": "r²SCAN+U", "program": "dft", "energy_above_hull_meV_per_atom": 0, "magnetic_order": "ferromagnetic"}, "notes_on_the_results": {"notes": ["They are fitted to E = −Σ J e·e over pairs of unit vectors, so a positive J favours parallel spins. There are 14 couplings, out to 7.5 Å, which take in those of longer bonds. Of the couplings, 3 are too small to tell from none, and taken as none. The fit misses the energies by 0.07 meV per spin, where those energies span 35 meV per spin.", "All of one atom's couplings add up to: Mn1 +47.7, Mn2 +32.9 meV.", "In the model this order is stable against every small turn, so no spiral, canting or other order lies lower.", "The magnons are from linear spin-wave theory without anisotropy. Their stiffness is the geometric mean of three principal values that run from 17 to 34 meV Å²."]}, "run_times": {"this_property": ["r²SCAN+U single point, 23 runs (spin-polarised): from 20 s (30 atoms, 60 k-points) to 1.8 min (60 atoms, 36 k-points) on 16 vCPUs (AMD EPYC), summing to 18 min.", "UppASD, classical Heisenberg Monte Carlo temperature scan with the model's ground state and spin waves (4 spins and 30 couplings per cell, supercells of some thousands of spins): 24 s on 16 vCPUs (AMD EPYC).", "Together these used 5.0 vCPU-hours."]}}